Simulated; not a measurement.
{"formula": "Sc4PtCu3", "space_group": "R-3m", "property": "optical response and colour of a metal", "method": {"name": "r²SCAN", "program": "dft", "known_error": "In our tests on 21 metals, its reflectance near 633 nm missed the measured one by 4 percentage points in the median, but by 19 to 28 in copper, TiN and AuAl₂, and in an earlier test by 38 in VN."}, "notes": ["The spectrum is that of independent particles, without local fields or spin–orbit coupling. The free electrons' damping isn't calculated, but taken as 0.1 eV. The transitions between bands are smeared by 0.1 eV, and their lifetimes, which would smooth peaks and dips, are left out.", "A reflectance is a flat surface's at normal incidence, and the colour is that of its mirror reflection in daylight. They and ε are means over polarisations. The film is free-standing and has that mean ε, and the sunlight is AM1.5G. The sphere is far smaller than the wavelength, and a value for a range is a mean over photon energy. The dip is the lowest clear local minimum from 390 to 750 nm, and its place is only rough.", "r²SCAN puts the filled d bands of Cu too high, so any transitions from them begin too low, in a true metal by some tenths of an eV.", "The lowest plasmon is taken as the first energy at which ε₁ rises through zero with an ε₂ under 2, or under 5 if that zero is sharp. The strongest peak of energy loss can lie far higher. Over 8 eV ε₁ often grazes zero, so the plasmon can be many eV wide, and another zero could have counted. Its energy hasn't been tested against measurement."], "caution": "The crystal's structure or ground state is in some doubt; see the notes after the results.", "structure": {"cell": {"a": 4.587, "c": 22.551}, "sites": [["Sc", "6c", 0, 0, 0.1252], ["Sc", "6c", 0, 0, 0.3753], ["Pt", "3a", 0, 0, 0], ["Cu", "3b", 0, 0, 0.5], ["Cu", "6c", 0, 0, 0.2481]], "relaxed_in": "r²SCAN", "starting_structure": "a guess, made by putting other elements into another crystal's structure, and relaxing or resizing it with learned potentials"}, "values": {"unscreened_plasma_energy_of_free_electrons_eV": 4.49, "polarisation_of_plasmon_and_onset": "none, as they are those of the mean ε", "lowest_plasmon_eV": 12.98, "interband_onset_eV": null, "reflectance_percent": {"450 nm": 26, "550 nm": 40, "633 nm": 54, "650 nm": 56}, "permittivity_at_633_nm": {"ε1": -4.4, "ε2": 7.1}, "dip_in_reflectance": {"wavelength_nm": 430, "reflectance_percent": 26}, "interband_ε2": {"0.5 eV": 108, "0.75 eV": 40, "1 eV": 18, "1.25 eV": 12, "1.5 eV": 8.9, "2 eV": 6.7, "3 eV": 5.9, "5 eV": 10}, "plasmonic_quality_−ε1/ε2_at_633_nm": 0.62, "colour_CIELAB": {"L*": 70, "a*": 8, "b*": 20, "C*": 21}, "sunlight_absorbed_by_an_opaque_piece_percent": 40, "daylight_through_a_10_nm_film_percent": 55, "width_of_hyperbolic_range_eV": 0.0, "absorption_of_a_small_sphere_in_water_um2_per_um3": {"400 to 700 nm": 28, "700 to 1350 nm": 7.2}, "mean_interband_ε2_from_800_to_2500_nm": 30}, "ground_state": {"method": "r²SCAN", "program": "dft", "energy_above_hull_meV_per_atom": 0, "magnetic_order": "none"}, "notes_on_the_results": {"notes": ["The mean ε₁ first rises through zero at 2.41 eV, but with an ε₂ of 5.4 that is too damped to count as a plasmon. The lowest zero that is sharp, or has little loss, is the plasmon at 12.98 eV.", "Up to 8 eV, the mean ε₂ of the transitions between bands has a local peak of 11 at 5.4 eV. It is already over 1 at 0.3 eV, the lowest energy that is looked at, so no onset is given. A clear window, in which it stays under 1 just above the plasmon, is looked for only where the plasmon lies under 5 eV.", "Between 0.5 and 5 eV, a small sphere of it in water absorbs with its most prominent peak at 2.24 eV, where its cross-section for each volume is 38 μm² per μm³ and ε is −1.8 + 5.8i for the polarisation that absorbs most. The sphere's plasmon needs ε₁ near −3.5 and a small ε₂.", "The remaining notes are on the crystal's structure and ground state.", "Learned potentials relaxed some other structures of this formula and put them higher, and DFT didn't calculate them, so one may still be lower."]}, "run_times": {"this_property": ["r²SCAN single point with independent-particle optics (8 atoms, 500 k-points, 127 bands, k·p interpolation between the k-points): 78 s on 4 vCPUs (AMD EPYC)."]}}